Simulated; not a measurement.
{"formula": "Ag3Te2Cl2", "space_group": "C2/m", "property": "electric field gradients and quadrupole couplings", "method": {"name": "r²SCAN+rVV10", "program": "dft", "known_error": "In our tests on 74 crystals, 83 quadrupole couplings of various elements lay typically 10% from the measured ones, and within 25% four times in five, though small ones can be far off."}, "notes": ["The gradients are for atoms at rest. Vzz is the tensor's principal value of largest size. A coupling is the size of eQVzz/h, for the isotope's tabulated quadrupole moment Q (Stone, IAEA, INDC(NDS)-0833, 2021). A site's number counts its element's sites in the structure's order.", "Spin–orbit coupling is left out, which can move the gradients at and beside Te. In our tests it moved some heavy elements' by next to nothing, and Bi's in Bi₂Se₃ by over half."], "caution": "Some of these results are doubtful; see the notes after them.", "values": {"sites": {"Ag1": {"Vzz_1e21_V_per_m2": 2.68, "asymmetry": 0.85}, "Ag2": {"Vzz_1e21_V_per_m2": 6.72, "asymmetry": 0.21}, "Te": {"Vzz_1e21_V_per_m2": 52.5, "asymmetry": 0.48}, "Cl": {"Vzz_1e21_V_per_m2": 4.19, "asymmetry": 0.35, "Vzz_axis": "along b", "isotope": "35Cl", "quadrupole_coupling_size_MHz": 8.28, "highest_NQR_line_MHz": 4.22}}}, "structure": {"cell": {"a": 14.812, "b": 4.011, "c": 7.046, "beta": 124.33}, "sites": [["Ag", "2a", 0, 0, 0], ["Ag", "4i", 0.2942, 0, 0.3137], ["Te", "4i", 0.0856, 0, 0.7242], ["Cl", "4i", 0.3484, 0, 0.7466]], "relaxed_in": "r²SCAN+rVV10", "starting_structure": "a calculated one from the Alexandria database"}, "ground_state": {"method": "r²SCAN+rVV10", "program": "dft", "energy_above_hull_meV_per_atom": 36, "magnetic_order": "none"}, "notes_on_the_results": {"notes": ["By Löwdin's projections, Cl's p orbital along the axis of Vzz holds 1.84 electrons, and the two across it 1.89 each on average. These counts move charge from anions to cations, so they compare only between sites with like neighbours, and to about 0.03 electron. In our tests an imbalance of under 0.2 electron followed the gradient poorly.", "At Ag1, Ag2 and Te, a coarser mesh of k-points may change the gradient by up to a quarter, or by 0.04 × 10²¹ V/m² where it is small.", "Where the asymmetry is near 1, Vzz's sign and axis say little."]}, "run_times": {"this_property": ["r²SCAN+rVV10 single point with electric field gradients, 2 runs (7 atoms): 20 s (1,125 k-points) and 58 s (2,400 k-points) on 16 vCPUs (Intel Xeon).", "r²SCAN+rVV10 single point (7 atoms, 560 k-points): 20 s on 16 vCPUs (Intel Xeon).", "Together these used 26 vCPU-minutes."]}}